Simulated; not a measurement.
{"formula": "NaLi2Sb", "space_group": "Fm-3m", "property": "Mössbauer parameters", "of": {"nucleus": "121Sb"}, "method": {"name": "r²SCAN", "program": "dft", "known_error": "In our tests its isomer shifts missed 16 measured ones by 0.5 mm/s on average, and its quadrupole couplings missed 83 measured ones of various elements, three of them Sb's, by 10% in the median."}, "notes": ["The parameters are for atoms at rest. Velocities are for the γ ray of 37.13 keV.", "The isomer shift is against InSb, from the density at the nucleus by a straight line that is fitted to the measured shifts of 16 sites. In our tests that line put InSb itself at +0.47 mm/s, and not at zero. How well it ranks similar crystals hasn't been tested.", "The values leave out spin–orbit coupling.", "The remaining notes are on the crystal's structure and ground state.", "With spin–orbit coupling a gap in r²SCAN is usually too narrow, so it needn't be nearer the real one than the gap without."], "caution": "The crystal's structure or ground state is in some doubt; see the notes after the results.", "values": {"sites": {"Sb": {"isomer_shift_mm_per_s": 1.88, "quadrupole_coupling_mm_per_s": 0}}}, "structure": {"cell": {"a": 6.809}, "sites": [["Na", "4a", 0, 0, 0], ["Li", "8c", 0.25, 0.25, 0.25], ["Sb", "4b", 0.5, 0.5, 0.5]], "relaxed_in": "r²SCAN", "starting_structure": "a calculated one from the Materials Project"}, "ground_state": {"method": "r²SCAN", "program": "dft", "energy_above_hull_meV_per_atom": 0, "magnetic_order": "none"}, "notes_on_the_results": {"notes": ["By Löwdin's projections, Sb's valence shell holds 1.67 s and 4.89 p electrons. These counts move charge from anions to cations, so they compare only between sites with like neighbours, and to about 0.03 electron. In a few test crystals an s electron was worth about −19 mm/s of shift, and a p electron +1.", "The remaining notes are on the crystal's structure and ground state.", "Without spin–orbit coupling, a narrow gap in r²SCAN of a compound of Sb, Te, Hg or Tl can be too wide as well as too narrow."]}, "run_times": {"this_property": ["r²SCAN single point with electric field gradients (4 atoms, 8×8×8 k-mesh): 2 s on 4 vCPUs (AMD EPYC).", "r²SCAN single point (4 atoms, 8×8×8 k-mesh): 3 s on 4 vCPUs (AMD EPYC).", "Together these used 20 vCPU-seconds."]}}